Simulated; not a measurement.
{"formula": "Al2WO6", "space_group": "P4_2/mnm", "property": "vacancy", "of": {"defect": "Al vacancy", "charge": 0}, "method": {"name": "r²SCAN supercell, relaxed in a fixed cell", "program": "dft", "known_error": "In 25 pure metals the vacancy's energy was 0.3 eV from the measured one on average and up to 1.1 eV off, and five vacancies other than O's in compounds with a gap were 0.2 to 1.1 eV too low; no alloy or metallic compound was checked, and of magnetic compounds only two oxides, whose O vacancies were 0.3 and 0.9 eV too high."}, "notes": ["It is in a supercell of 108 atoms that repeats every 10.0 Å.", "In the compound the chemical potential of Al is at most its element's, and wherever it is lower, the vacancy costs less by as much.", "Only the neutral defect was calculated, though in a crystal with a gap a charged one may cost less.", "The values leave out spin–orbit coupling.", "The remaining notes are on the crystal's structure and ground state.", "The gap in r²SCAN is typically 20 to 30% too narrow, by our tests."], "caution": "Some of these results are doubtful; see the notes after them.", "structure": {"cell": {"a": 4.486, "c": 8.604}, "sites": [["Al", "4e", 0, 0, 0.3359], ["W", "2a", 0, 0, 0], ["O", "4f", 0.3048, 0.3048, 0], ["O", "8j", 0.3017, 0.3017, 0.3338]], "relaxed_in": "r²SCAN", "starting_structure": "a calculated one from the Alexandria database"}, "values": {"formation_energy_with_its_atom_put_in_its_element_eV": 11.41, "the_same_with_no_atom_moved_eV": 14.45, "element_as": "fcc Al (space group Fm-3m)", "change_of_net_moment_muB": null}, "ground_state": {"method": "r²SCAN", "program": "dft", "energy_above_hull_meV_per_atom": 13, "magnetic_order": "none"}, "notes_on_the_results": {"notes": ["Relaxing moves the nearest atoms: 6 O by 0.14 Å outwards on average.", "It has no moment in this cell, where both spins share an odd number of electrons equally, though a lone vacancy would have at least one unpaired. The crystal's gap in r²SCAN is 2.01 eV, and the vacancy leaves 3.0 holes in the valence band or near it. Electrons or holes crowd the band of so small a cell, and an estimate of that, 0.64 eV, has been taken off the energy. Even so, the vacancy's energy can lie 0.5 eV from a lone one's.", "Many real oxides, nitrides and halides trap a hole on one or two anions beside a cation's vacancy, and a functional without exact exchange tends to spread it. So such a vacancy's empty levels may lie much deeper in the gap, and nothing here shows that it is a shallow acceptor.", "A learned potential (PET-OMat) gave DFT its first guess. It also pushed the atoms around this vacancy to look for other minima, and the lowest that it reached in that way led DFT to a higher form. Seven further starting structures for DFT had a new bond between two of the vacancy's anions, or one anion moved into the empty site. Those gave no clearly lower form. Also relaxed: the same site from a pushed guess, 0.48 eV higher, but 0.16 eV lower without our estimates for crowded bands (its largest move is O's 1.10 Å and its shortest new contact is O–O at 1.32 Å); the same site from a starting structure with bonded anions, 1.08 eV higher (its largest move is O's 1.00 Å and its shortest new contact is O–O at 1.32 Å); the same site from a starting structure with an anion in the empty site, 1.44 eV higher (its largest move is O's 1.29 Å and its shortest new contact is O–O at 1.34 Å); the same site from a starting structure with bonded anions, 1.56 eV higher; the same site from a starting structure with bonded anions, 1.61 eV higher."]}, "run_times": {"this_property": ["The learned potential PET-OMat, relaxations of a supercell with a vacancy (107 atoms, 1 defect position): 1.9 min on 16 vCPUs (Intel Xeon).", "r²SCAN relaxation in a fixed cell, 18 runs (9 k-points): from 21 s (107 atoms, 6 steps) to 4.7 min (107 atoms, spin-polarised, 11 steps) on 16 vCPUs, summing to 26 min.", "r²SCAN single point, 22 runs (107 atoms): from 27 s (9 k-points, spin-polarised) to 2.3 min (18 k-points, spin-polarised) on 16 vCPUs, summing to 23 min.", "r²SCAN single point, 2 runs (18 atoms): 5 s (54 k-points) and 5 s (108 k-points) on 4 vCPUs (AMD EPYC).", "Together these used 13 vCPU-hours.", "Its runs, timed or not, include those on the perfect crystal, but not any shared ones behind its element's energy."]}}